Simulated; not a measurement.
{"formula": "BaLa2Mg9", "space_group": "R-3m", "property": "electric field gradients and quadrupole couplings", "method": {"name": "r²SCAN", "program": "dft", "known_error": "In our tests on 74 crystals, 83 quadrupole couplings of various elements lay typically 10% from the measured ones, and within 25% four times in five, though small ones can be far off."}, "notes": ["The gradients are for atoms at rest. Vzz is the tensor's principal value of largest size. A coupling is the size of eQVzz/h, for the isotope's tabulated quadrupole moment Q (Stone, IAEA, INDC(NDS)-0833, 2021). A site's number counts its element's sites in the structure's order."], "caution": "Some of these results are doubtful; see the notes after them.", "values": {"sites": {"Ba": {"Vzz_1e21_V_per_m2": null}, "La": {"Vzz_1e21_V_per_m2": -4.71, "asymmetry": 0.0, "Vzz_axis": "along c", "isotope": "139La", "quadrupole_coupling_size_MHz": 23.5, "highest_NQR_line_MHz": 5.03}, "Mg1": {"Vzz_1e21_V_per_m2": 0.7, "asymmetry": 0.0, "isotope": "25Mg", "quadrupole_coupling_size_MHz": 3.35, "highest_NQR_line_MHz": 1.0}, "Mg2": {"Vzz_1e21_V_per_m2": -0.95, "asymmetry": 0.0, "isotope": "25Mg", "quadrupole_coupling_size_MHz": 4.58, "highest_NQR_line_MHz": 1.37}, "Mg3": {"Vzz_1e21_V_per_m2": -0.45, "asymmetry": 0.2, "isotope": "25Mg", "quadrupole_coupling_size_MHz": 2.18, "highest_NQR_line_MHz": 0.649}}}, "structure": {"cell": {"a": 6.258, "c": 30.59}, "sites": [["Ba", "3a", 0, 0, 0], ["La", "6c", 0, 0, 0.1482], ["Mg", "3b", 0, 0, 0.5], ["Mg", "6c", 0, 0, 0.3343], ["Mg", "18h", 0.1654, 0.8346, 0.2492]], "relaxed_in": "r²SCAN", "starting_structure": "a calculated one from the Alexandria database"}, "ground_state": {"method": "r²SCAN", "program": "dft", "energy_above_hull_meV_per_atom": 28, "magnetic_order": "none"}, "notes_on_the_results": {"notes": ["In 10²¹ V/m², Vzz comes out as +0.34 (asymmetry 0.00) at Ba. That isn't given as a value, since it changes much with the k-points.", "At Mg1, Mg2 and Mg3, a coarser mesh of k-points may change the gradient by up to a quarter, or by 0.04 × 10²¹ V/m² where it is small."]}, "run_times": {"this_property": ["r²SCAN single point with electric field gradients (12 atoms, 500 k-points): 9 s on 16 vCPUs (AMD EPYC).", "r²SCAN single point with electric field gradients (12 atoms, 256 k-points): 21 s on 4 vCPUs (AMD EPYC).", "Together these used 3.8 vCPU-minutes."]}}